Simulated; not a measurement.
{"formula": "KOs2O6", "space_group": "Fd-3m", "property": "relaxed structure and ground state", "method": {"name": "r²SCAN", "program": "dft", "spin_orbit_shift_from": {"band gap": "r²SCAN+SOC", "formation energy": "r²SCAN+SOC"}, "in_general": "The crystal is relaxed with density functional theory in a plane-wave PAW code, using r²SCAN, a meta-GGA functional, with spin. DFT starts from a learned potential's guess (PET-MAD or PET-OMat) where that lies near the starting structure, and from the starting structure too where the guess goes far. A few collinear magnetic orders are tried wherever a moment survives, and the relaxation keeps the starting symmetry unless such an order lowers it. All this is at 0 K, for perfectly ordered crystals, without zero-point energy, spin–orbit coupling, a Hubbard U or long-range dispersion forces.", "caveats": ["The ground state's runs didn't search the filling of the open d or f shell, so a state of lower energy, perhaps with a gap, may have been missed."]}, "structure": {"origin_choice": 2, "cell": {"a": 10.088}, "sites": [["K", "8a", 0.125, 0.125, 0.125], ["Os", "16d", 0.5, 0.5, 0.5], ["O", "48f", 0.433, 0.125, 0.125]], "relaxed_in": "r²SCAN", "starting_structure": "a measured one from the Crystallography Open Database", "before_relaxation": {"space_group": "Fd-3m", "origin_choice": 2, "cell": {"a": 10.086}, "sites": [["K", "8a", 0.125, 0.125, 0.125], ["Os", "16d", 0.5, 0.5, 0.5], ["O", "48f", 0.436, 0.125, 0.125]]}}, "values": {"volume_Å3_per_atom": 14.26, "density_g_per_cm3": 6.67, "formation_energy_eV_per_atom": -1.315, "cohesive_energy_eV_per_atom": 5.11, "band_gap_eV": 0.0, "formation_energy_with_spin_orbit_eV_per_atom": -1.324, "band_gap_with_spin_orbit_eV": 0.0, "magnetic_order": "antiferromagnetic", "net_spin_moment_μB_per_formula_unit": 0.0, "largest_atomic_spin_moment_μB": 0.66}, "measured": ["Measured at an unlisted temperature: a = 10.086 Å (Journal of Solid State Chemistry 179, 336, 2006; COD 1529026). The relaxed volume is 0.1% larger. In the measured cell, the relaxed fractional coordinates put every atom within 0.03 Å of its measured place."], "notes_on_the_results": {"notes": ["Relaxed KOs₂O₆: space group Fd-3m, 18 atoms in the primitive cell, 14.26 Å³ per atom, 6.67 g/cm³", "Neighbours: K has 18 O (6 at 3.11 and 12 at 3.61 Å). Os has 6 O at 1.91 Å [OsO₆ octahedron]. O has 2 Os at 1.91 Å (139° apart) and 3 K (1 at 3.11 and 2 at 3.61 Å). The shortest Os–Os distance is 3.57 Å.", "Formation energy: −1.315 eV per atom, from bcc K (space group Im-3m), hcp Os (space group P6_3/mmc) and O₂ molecules.", "Magnetism: antiferromagnetic, with no net moment. Spins are opposed in 2/3 of the Os–Os pairs at 3.57 Å. The spins form (210) layers 1.1 Å apart, two up and two down. The moments within atomic spheres, whose radii are about 0.4 of each atom's shortest bond and so grow with it, are Os ±0.66; O ±0.05 and 0.00 μB.", "This is the lowest state found from seven collinear starts. On the structure to which parallel spins first relaxed, rougher runs with fewer k-points give the states these energies in meV per Os, by the share of Os–Os pairs that are opposed: this order (2/3 at 3.57 Å and 1/3 at 6.18 Å), −29; 2/3 at 3.57 Å and 2/3 at 6.18 Å (0.8 μB on Os), −28; 1/3 at 3.57 Å and 2/3 at 6.18 Å, −7.9; half at 3.57 Å and half at 6.18 Å (0.8 μB on Os), −4.2; no moments, 0. With each relaxed and with the full k-points, this state lies 57 meV per Os below the state without moments. The list leaves out further states, from +82 up.", "The state without moments gains 13.2 meV per Os by a distortion that changes the crystal's symmetry, to which an opposed order led, and the comparison allows for that.", "This order shifts atoms by up to 0.10 Å, which is averaged out in the structure above. Before that averaging, Os has 6 O (2 at 1.89, 2 at 1.91 and 2 at 1.92 Å).", "Band gap (r²SCAN): none, as the valence and conduction bands overlap, by at least 0.17 eV. The density of states at the Fermi level, averaged over about 0.1 eV, is 0.25 per eV per atom.", "Band gap in r²SCAN, with spin–orbit coupling: none, as the valence and conduction bands overlap by at least 0.10 eV. Without it there is none, as they overlap by at least 0.17 eV. The two overlaps come from different k-points, so a change in them needn't all be the coupling's. The coupling raises the density of states at the Fermi level by 0.08 per eV per atom, to 0.33.", "Spin moments in μB with the coupling (and without it, on the same k-mesh), given without their signs, and started from the ground state's own along c: Os 0.59 (0.65). Orbital moments aren't counted.", "In r²SCAN the coupling lowers the formation energy by 0.009 eV per atom, to −1.324."]}, "run_times": {"this_calculation": ["r²SCAN single point, 8 runs: from 6 s (18 atoms, 4×4×4 k-mesh, light settings) to 14 s (18 atoms, 4×4×4 k-mesh, spin-polarised) on 4 vCPUs (AMD EPYC), summing to 80 s.", "r²SCAN single point, 6 runs (36 atoms, spin-polarised): from 8 s (32 k-points, light settings) to 73 s (245 k-points) on 16 vCPUs, summing to 2.3 min.", "r²SCAN relaxation, 8 runs: from 7 s (18 atoms, 6×6×6 k-mesh, spin-polarised, 4 steps) to 1.7 min (36 atoms, 72 k-points, spin-polarised, 7 steps) on 16 vCPUs, summing to 5.2 min.", "r²SCAN single point (36 atoms, 32 k-points, spin-polarised, light settings): 3.7 min on 16 vCPUs (Intel Xeon).", "r²SCAN single point with band energies, 3 runs (36 atoms, 245 k-points, spin-polarised): from 72 s (bands at 17 k-points) to 2.3 min (bands at 15 k-points) on 16 vCPUs (Intel Xeon), summing to 5.1 min.", "r²SCAN single point with density of states (36 atoms, 32 k-points, 256-point k-mesh for the density of states, spin-polarised): 92 s on 16 vCPUs (AMD EPYC).", "r²SCAN+SOC single point with density of states (36 atoms, 32 k-points, 256-point k-mesh for the density of states): 30 min on 16 vCPUs (Intel Xeon).", "r²SCAN+SOC single point with band energies (36 atoms, 32 k-points, bands at 12 k-points): 9.6 min on 16 vCPUs (Intel Xeon).", "Together these used 15 vCPU-hours."]}}